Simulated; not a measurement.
{"formula": "Sb3Te2Se2", "space_group": "C2/m", "property": "Bader charges", "method": {"name": "r²SCAN+rVV10, with Bader's analysis of the density", "program": "our DFT code", "known_error": "In our tests on over 100 crystals, our DFT code's and VASP's mean charges of an element differed by 0.01 e in the median, and by about 0.3 e at most, in perchlorates, where our DFT code's match a calculation with all the electrons."}, "notes": ["A Bader charge is not an oxidation state: in a salt it's usually smaller, and in an alloy it also counts how the atoms share the space.", "Our own script averages the atoms' charges, and gives any maximum of the density on a bond between two like atoms of a non-metal or metalloid to those atoms.", "Electrons between the atoms, as in an electride, count as an atom's unless the density has a maximum there.", "The values leave out spin–orbit coupling."], "structure": {"cell": {"a": 13.99, "b": 4.235, "c": 7.245, "beta": 95.04}, "sites": [["Sb", "2a", 0, 0, 0], ["Sb", "4i", 0.26, 0, 0.7555], ["Te", "4i", 0.1181, 0, 0.3861], ["Se", "4i", 0.3739, 0, 0.1003]], "relaxed_in": "r²SCAN+rVV10", "starting_structure": "a calculated one from the Alexandria database"}, "values": {"mean_charges_e": {"Sb": 0.69, "Te": -0.35, "Se": -0.68}, "mean_basin_volumes_Å3": {"Sb": 25.2, "Te": 39.2, "Se": 29.9}}, "ground_state": {"method": "r²SCAN+rVV10", "program": "our DFT code", "energy_above_hull_meV_per_atom": 80, "magnetic_order": "none"}, "run_times": {"this_property": ["Our DFT code, r²SCAN+rVV10 single point with Bader charges (7 atoms, 432 k-points): 14 s on 16 vCPUs (AMD EPYC)."]}}